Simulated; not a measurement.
{"formula": "Pb3Zn3V2TeO14", "space_group": "P321", "property": "band gap", "method": {"name": "HSE06, without phonons or spin–orbit coupling, but for the values that name the coupling", "program": "dft"}, "notes": ["The change that spin–orbit coupling makes to the gap is from HSE06 made self-consistent with it."], "structure": {"cell": {"a": 8.637, "c": 5.189}, "sites": [["Pb", "3e", 0.393, 0, 0], ["Zn", "3f", 0.7572, 0, 0.5], ["V", "2d", "1/3", "2/3", 0.5492], ["Te", "1a", 0, 0, 0], ["O", "2d", "1/3", "2/3", 0.2263], ["O", "6g", 0.0873, 0.2101, 0.2131], ["O", "6g", 0.1917, 0.7355, 0.6714]], "relaxed_in": "r²SCAN", "starting_structure": "a measured one from the Crystallography Open Database"}, "values": {"band_gap_eV": 4.31, "gap_type": "indirect", "valence_top_at": "Γ", "conduction_bottom_at": "A", "least_direct_gap_eV": 4.78, "least_direct_gap_at": "A", "band_gap_with_spin_orbit_eV": 4.07, "least_direct_gap_with_spin_orbit_eV": 4.55}, "measured": ["Measured: band gap 3.68 eV (trigonal)."], "ground_state": {"method": "r²SCAN", "program": "dft", "energy_above_hull_meV_per_atom": 0, "band_gap_eV": 3.49, "band_gap_with_spin_orbit_eV": 3.24, "magnetic_order": "none"}, "notes_on_the_results": {"on_the_method": {"known_error": "In our tests on 35 oxides of early transition metals to which it gave over 4 eV, HSE06's gap was always wider than the measured one, mostly an edge of absorption, by 1.0 eV on average."}}, "run_times": {"this_property": ["HSE06 single point with band energies, 2 runs (23 atoms): 21 s (16 k-points, bands at 1 k-point) and 45 s (18 k-points, bands at 6 k-points) on 16 vCPUs (AMD EPYC).", "HSE06+SOC single point with band energies (23 atoms, 16 k-points, bands at 1 k-point): 2.1 min on 32 vCPUs (AMD EPYC).", "Together these used 86 vCPU-minutes."]}}